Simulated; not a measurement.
{"formula": "BaNbO3", "space_group": "P6_3/mmc", "property": "surface energy and band edges", "of": {"face": "(0 0 0 1)", "terminations": ["Nb, with BaO3 at 1.12 Å beneath it as cut", "BaO3, with Nb at 1.23 Å beneath it as cut"]}, "method": {"name": "r²SCAN on a slab", "program": "dft"}, "notes": ["The cut breaks 19.4 Ba–O (2.92 to 2.96 Å), 9.7 Nb–O (2.06 Å) and 3.2 Nb–Nb (2.47 Å) bonds per nm², for the two new faces together.", "The slab's two sides differ, so its energy and stress are their means, and any pair of numbers is in the order of the terminations.", "The slab is bare and stoichiometric. A learned potential (PET-OMat) chose its cut."], "caution": "Some of these results are doubtful; see the notes after them.", "structure": {"cell": {"a": 5.976, "c": 9.415}, "sites": [["Ba", "2a", 0, 0, 0], ["Ba", "2c", "1/3", "2/3", 0.25], ["Nb", "4f", "1/3", "2/3", 0.6188], ["O", "6g", 0.5, 0, 0], ["O", "6h", 0.8264, 0.6528, 0.25]], "relaxed_in": "r²SCAN", "starting_structure": "a calculated one from the Open Quantum Materials Database", "slab": {"atoms": 60, "thickness_A": 28.2, "surface_cell": {"a": 5.98, "b": 5.98, "gamma": 120.0}}}, "values": {"mean_surface_energy_J_per_m2": null, "ionisation_energy_eV": null, "electron_affinity_eV": null}, "ground_state": {"method": "r²SCAN", "program": "dft", "energy_above_hull_meV_per_atom": 79, "magnetic_order": "none"}, "notes_on_the_results": {"notes": ["Those differ slightly, which adds to the error of any difference between the runs, and can by itself fail a check.", "As cut, the slab seems to have an electric field inside, from a polar cut or from charge that passes between its sides, and it wasn't relaxed. Another termination of this face needn't have one. Such a field tilts a slab's levels, and makes its energy depend on its thickness. So its figures are unreliable, and none is given as a value.", "The remaining notes are on the crystal's structure and ground state.", "The crystal lies 79 meV per atom above another structure of this formula, one from the Materials Project in space group Pm-3m.", "In r²SCAN, a gap as narrow as this crystal's is often half the real one, or less."], "on_the_method": {"known_error": "None applies, since it gives no value."}}, "run_times": {"this_property": ["The learned potential PET-OMat, first guess at the structure, which DFT may not use (20 atoms): 8 s on 4 vCPUs (Intel Xeon).", "The learned potential PET-OMat, screening and relaxations of candidate slabs, 4 runs: from 84 s (at most 128 atoms, 1 face) to 9.9 min (at most 128 atoms, 13 faces) on 16 vCPUs (AMD EPYC), summing to 20 min.", "r²SCAN single point, 18 runs: from 13 s (60 atoms, 6 k-points, cell with vacuum) to 18 min (120 atoms, 60 k-points, cell with vacuum) on 16 vCPUs, summing to 70 min.", "r²SCAN single point, 4 runs: from 23 s (20 atoms, 100 k-points) to 65 s (20 atoms, 120 k-points) on 4 vCPUs (Intel Xeon), summing to 2.8 min.", "r²SCAN relaxation in a fixed cell, 7 runs (cell with vacuum): from 47 s (40 atoms, 12 k-points, 7 steps) to 21 min (120 atoms, 28 k-points, 10 steps) on 16 vCPUs, summing to 37 min.", "r²SCAN single point with band energies, 2 runs (15 k-points, cell with vacuum): 2.1 min (60 atoms, bands at 18 k-points) and 6.2 min (100 atoms, bands at 22 k-points) on 16 vCPUs (Intel Xeon).", "r²SCAN single point with band energies (20 atoms, 75 k-points, bands at 1 k-point): 13 s on 4 vCPUs (Intel Xeon).", "HSE06 single point, 3 runs: from 21 s (20 atoms, 75 k-points) to 6.1 min (60 atoms, 6 k-points, cell with vacuum) on 16 vCPUs (Intel Xeon), summing to 7.8 min.", "HSE06 single point (20 atoms, 75 k-points): 47 s on 16 vCPUs (AMD EPYC).", "HSE06 single point with band energies (20 atoms, 75 k-points, bands at 3 k-points): 84 s on 16 vCPUs (AMD EPYC).", "Together these used 39 vCPU-hours.", "These runs were for 5 cuts of its faces together."]}}